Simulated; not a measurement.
{"formula": "Na2Ca3Si3O10", "space_group": "C2/c", "property": "electronic permittivity and Born charges", "method": {"name": "HSE06 perturbation theory, with the ions held, on the structure from r²SCAN", "program": "dft", "known_error": "In our tests of HSE06 on 19 crystals without moments, the electronic permittivity was typically 2% from the measured one, and at worst 35% too low."}, "notes": ["The indices and the reflectance, at normal incidence, hold well below the gap and above the vibrations, and the polarisability is by Clausius and Mossotti's relation. A single permittivity is a mean over directions, and the single index and the reflectance follow from the mean electronic permittivity. The principal indices are listed lowest first, and the birefringence is their spread.", "Tensors have x along a and y in the plane of a and b, and a Born tensor is that of the atom at its site's listed position, with a row for each direction of the field. An element's sites are numbered in the structure's order.", "The structure's stability wasn't tested in HSE06.", "The remaining notes are on the crystal's structure and ground state.", "The gap in r²SCAN is typically 20 to 30% too narrow, by our tests."], "values": {"electronic_permittivity": 2.56, "refractive_index": 1.6, "principal_refractive_indices": [1.584, 1.6, 1.618], "birefringence": 0.033, "reflectance_below_the_gap": 0.053, "electronic_polarisability_Å3_per_formula_unit": 19.3, "electronic_permittivity_tensor": [[2.57, 0, 0.05], [0, 2.56, 0], [0.05, 0, 2.55]], "born_charges_e": [{"site": "Na", "mean": 1.08, "tensor": [[1.1, 0.03, -0.04], [0.04, 1.06, 0], [-0.04, 0, 1.08]]}, {"site": "Ca1", "mean": 2.31, "tensor": [[2.14, -0.14, 0.36], [-0.11, 2.61, -0.01], [0.37, -0.08, 2.18]]}, {"site": "Ca2", "mean": 2.33, "tensor": [[2.28, 0.07, -0.05], [0.08, 2.25, 0], [-0.06, -0.06, 2.46]]}, {"site": "Si1", "mean": 3.03, "tensor": [[3.48, 0, 0.23], [0, 2.77, 0], [0.34, 0, 2.83]]}, {"site": "Si2", "mean": 2.86, "tensor": [[2.83, 0.03, 0.21], [0.27, 2.91, 0.1], [0.17, 0.09, 2.84]]}, {"site": "O1", "mean": -1.72, "tensor": [[-1.86, 0.4, 0.16], [0.37, -1.58, -0.23], [0.13, -0.22, -1.71]]}, {"site": "O2", "mean": -1.81, "tensor": [[-2.21, -0.3, -0.67], [-0.32, -1.63, -0.09], [-0.67, -0.09, -1.59]]}, {"site": "O3", "mean": -1.79, "tensor": [[-1.48, -0.09, 0.08], [-0.14, -1.63, -0.08], [0.11, -0.13, -2.27]]}, {"site": "O4", "mean": -1.8, "tensor": [[-1.47, 0.2, -0.19], [0.16, -2.32, -0.05], [-0.2, -0.05, -1.6]]}, {"site": "O5", "mean": -1.82, "tensor": [[-2.01, -0.11, 0.2], [-0.15, -1.75, 0.1], [0.2, 0.08, -1.71]]}]}, "structure": {"cell": {"a": 16.286, "b": 5.134, "c": 11.315, "beta": 93.16}, "sites": [["Na", "8f", 0.0441, 0.232, 0.9656], ["Ca", "4c", 0.25, 0.25, 0], ["Ca", "8f", 0.1519, 0.2363, 0.7074], ["Si", "4e", 0, 0.2042, 0.25], ["Si", "8f", 0.1512, 0.312, 0.3964], ["O", "8f", 0.043, 0.0366, 0.1507], ["O", "8f", 0.0677, 0.4146, 0.314], ["O", "8f", 0.1413, 0.4392, 0.5261], ["O", "8f", 0.1554, -0.0004, 0.3909], ["O", "8f", 0.227, 0.4635, 0.3375]], "relaxed_in": "r²SCAN", "starting_structure": "a measured one from the Crystallography Open Database"}, "ground_state": {"method": "r²SCAN", "program": "dft", "energy_above_hull_meV_per_atom": 0, "magnetic_order": "none"}, "run_times": {"this_property": ["HSE06 single point (36 atoms, 9 k-points): 27 s on 16 vCPUs (Intel Xeon).", "HSE06 DFPT permittivity and Born charges with their ground state (36 atoms, 9 k-points, further k-points of its own for the field's response): 95 s on 32 vCPUs (Intel Xeon).", "Together these used 58 vCPU-minutes."]}}